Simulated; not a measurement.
{"title": "A matched pair for the selective deposition of Mo: MoF₆, with no inhibitor, on TaN(100) and on Si₃N₄", "precursor": "MoF₆ [molybdenum hexafluoride]", "co-reactant": "H₂ [hydrogen]", "series": ["Selective deposition: MoF₆ [molybdenum hexafluoride], with no inhibitor, on two surfaces. The first is each member in turn, and the second is amorphous Si₃N₄ with 4.3 NH₂ and 4.3 NH per nm²"], "method": "Plane-wave PAW DFT, on periodic slabs. Learned potentials quenched any glass and proposed the poses and paths, and r²SCAN+rVV10 refined the lowest, so it gives the structures, bond lengths and charges. The other functionals' energies are single points on those structures, with hybrids only where the slab has a gap. A lower pose or path may exist, and only a few sorts of first reaction were searched.", "known_errors": "Such calculations failed our test of whether they predict a measured selectivity. A kinetic rule, which we fixed beforehand, turned their energies into a call of growth on one surface, on the other, or with no selectivity. It was right for 22 of 50 published cases (44%), where always saying “no selectivity” is right for 25. Of the 25 selective cases it got 6 and had 3 backwards, and it called 9 of the other 25 selective. Where all the functionals agreed it was right for 19 of 38. On 24 further cases it got 11, as does that same guess. This tests the slabs, the energies and that rule together, and says nothing of any one energy's accuracy. The simpler comparisons of rates that are given here weren't tested themselves, and neither they nor the methods' agreement should be read as a forecast of whether or where a film grows. Each surface is one small, ideal patch, which is taken to stay as it is. A rate is that of the most reactive site that was found, however scarce, so a face with few such sites can seem as reactive as one with many. Steps, grain boundaries, dirt, later reactions, the precursor's decomposition in the gas and the growth of nuclei are left out, so a ratio of first steps' rates isn't a film's selectivity. This method's transition states missed our check against measurements: r²SCAN+rVV10 put 18 of 19, mostly of small molecules on silicon and metals, lower against the gas than experiments do, and was off by 0.38 eV on average (76% of their mean size, or 3.7 decades in a rate at 250 °C), and rev-vdW-DF2 by 0.30 eV (59%). A second check judged r²SCAN+rVV10's mean errors by pass marks that we fixed beforehand. Its measurements are mostly of small molecules, and its desorptions mostly of weakly bound ones, near 200 K. The 55 free-energy barriers to desorption from metals were 22% off, mostly too high, which passes, but is no better than guessing one value for all (rev-vdW-DF2 was 30% off, mostly too low, and misses). Without Au and Ag r²SCAN+rVV10's error is 32%, which would miss. The 31 on bare oxides and graphite were 18% off, which passes (rev-vdW-DF2 was 29% off, and misses). The 20 prefactors of desorption were 1.5 decades off, mostly too high, which only just passes, but is no better than guessing one value for all. The 16 free-energy barriers to a first reaction on metals were 26% off, mostly too low, which misses (rev-vdW-DF2 was 26% off, mostly too low, and misses). The 14 free-energy barriers to a layer's decomposition on metals were 51% off, mostly too high, which misses, and is no better than guessing one value for all (rev-vdW-DF2 was 50% off, and misses). The worst was four times too high, in a perfect layer that left its fragments no free site, and 3 more layers gave no value. The 10 chances that a precursor reacts at a collision were 4.2 decades off, too high in 8, which misses, and is no better than guessing one value for all (rev-vdW-DF2 was 4.0 decades off, too high in 8, and misses). About half of those references are our estimates from the dose that saturates a face, whereas the calculation is for its best site. The 12 chances that H₂ or CH₄ reacts at a collision with a metal were 1.6 decades off, too high in 12, which passes (rev-vdW-DF2 was 1.0 decades off, too high in 10, and passes). The 43 full layers' densities were 27% off, which misses. On metals the outcome was right for 42 of 43 molecules that react on heating, and 18 of 27 that leave whole, which misses. Another 5 of its slowest cases hadn't ended. No rate was checked for a precursor of Mo, Ru or Hf, on a native oxide, or for any precursor on a layer. The TaN(100) slab isn't in its lowest form. The values here count from the slab as it was prepared, unless they say otherwise. We didn't test whether a state has taken a lower form. Our TaN(100) has only three planes, which may be too few. The Si₃N₄ slab isn't in its lowest form. The values here count from the slab as it was prepared, unless they say otherwise.", "definitions": "Energies are electronic ones, in eV, with no zero-point term. A binding energy, a top and a reaction energy count from the surface and the molecule apart, and are negative where they lie lower. A reaction's top is its highest saddle, or what stands in for one, and its products may lie higher still. Its barrier is that top above the whole molecule's bound state, as it's given. No barrier was searched between that state and the gas or a path's start, so the desorption barrier is taken as the binding's size. A reaction's values are those of the site where its path was followed, and its product may lie lower at another. A table of the fastest reaction's rates takes each method's own fastest at each temperature. A star marks what is bound to the surface, and ·H a molecule or ligand that has taken up a hydrogen.", "rates": {"about": "Rates are by transition-state theory, from each named method's energies on r²SCAN+rVV10's structures, with a value for each temperature. The spread is the range of the methods' logarithms. rev-vdW-DF2 and optB88-vdW are close kin, so their agreement shows little. Gases are ideal, with their translation, rigid rotation, symmetry number and spin. Calculated vibrations are r²SCAN+rVV10's harmonic ones, of the whole molecule and of the surface's light atoms that it engages. A small imaginary one counts as real, and any under 50 cm⁻¹ is raised to that. Estimated vibrations come from a rule of ours, which turns a gas's rigid motions into soft vibrations and is fitted to calculated ones, so their prefactors are only typical ones. On 919 calculated states, most of them outside that fit, it misses the free energy's thermal part by 12% on average (about 13-fold in a rate at 280 °C), and by far more with bulky ligands, so it's shifted to match a like calculated state where there is one. Every site is taken to cover 0.2 nm², to match the calculated one, to ignore its neighbours and to trap each molecule that strikes it while it's empty. Desorption follows from that by detailed balance. “At once” marks a constant over kT/h, about 10¹³ s⁻¹, where this theory fails and no spread is given. A reaction's rate is how fast an unreacted site is converted for good, if that were its only reaction. A product can fall back until its by-product leaves, or until a further step uses it up, which is assumed to take a second. Only the time that a site spends unreacted is counted, so a rate can exceed that step's. An H atom that splits off an arriving molecule on a metal is assumed not to return. The rate includes the wait for a molecule, so it can't exceed the collisions, and methods that all reach that limit may still differ on the barrier. Tunnelling, other conformers and a weakly bound molecule's free gliding are left out, so the spread isn't the whole error. These are single steps on an ideal face, and not rates of growth.", "celsius": [250, 400, 550], "pressures_Pa": {"precursor": 10, "co-reactant": 100}}, "surfaces": {"TaN(100)": {"is": "bare cubic TaN(100), distorted", "note": "Real cubic TaN has vacancies. This perfect, thin slab distorts, which lifts one top N in four and lowers the energy by about 0.17 eV for each top Ta. That pattern is this cell's, not a measured one, and an adsorbate can change it.", "work_function_eV": {"r²SCAN+rVV10": 3.34}}, "Si₃N₄": {"is": "amorphous Si₃N₄ with 4.3 NH₂ and 4.3 NH per nm²", "note": "This is one patch of 1.2 nm² of one glass, whose sites differ from each other and from other patches'. Its top has tetrahedra that share an edge, which may be unusually reactive.", "slab's_band_edges_from_the_vacuum_eV": {"r²SCAN+rVV10": {"highest_filled": -4.53, "lowest_empty": -0.76}, "HSE06-D3(BJ)": {"highest_filled": -5.15, "lowest_empty": -0.75}}}}, "precursor_on_the_clean_surfaces": {"TaN(100)": {"cell": "1.54 nm², 96 atoms before the gas, 3×3 k-points and 570 eV", "whole_molecule": {"held_by": "4 bonds between its F and the face's Ta and 1 bond between its Mo and the face's N", "shortest_distances_Å": {"its F to the face's Ta": 2.05, "its Mo to the face's N": 2.18}, "its_most_stretched_bond": "Mo–F, by 18%", "bader_charge_of_the_bound_molecule_e": -1.66, "binding_energy_eV": {"r²SCAN+rVV10": -6.64, "rev-vdW-DF2": -5.18, "optB88-vdW": -5.51, "spread": "1.46 eV (22%)"}, "vibrations": "calculated", "desorption": {"log10_prefactor_per_second_at_400_C": 17.3, "log10_rate_constant_per_second": {"r²SCAN+rVV10": [-45.5, -31.5, -22.6], "rev-vdW-DF2": [-31.5, -20.6, -13.7], "optB88-vdW": [-34.6, -23.0, -15.7], "spread": [14.0, 10.9, 8.9]}}}, "fastest_reaction_by_r²SCAN+rVV10_at_400_C": {"equation": "MoF₆ → MoF₅* + F*", "doubts": ["Some of these results are doubtful; see the notes after them."], "sort": "scission of its Mo–F bond", "lengths_at_its_top_Å": {"Mo–F, parting": 2.27}, "bader_charge_of_the_gas's_atoms_at_its_end_e": -2.42, "barrier_eV": {"r²SCAN+rVV10": 0.82, "rev-vdW-DF2": 0.44, "optB88-vdW": 0.52, "spread": "0.38 eV (46%)"}, "reaction_energy_eV": {"r²SCAN+rVV10": -8.44, "rev-vdW-DF2": -7.28, "optB88-vdW": -7.47, "spread": "1.16 eV (14%)"}, "vibrations": "calculated", "log10_prefactor_per_second_at_400_C": 12.2, "notes_on_the_results": {"doubts": ["Another proposed path, which might be lower, came to nothing in DFT."]}}}, "Si₃N₄": {"cell": "1.16 nm², 105 atoms before the gas, 1×1 k-points and 570 eV", "whole_molecule": {"held_by": "1 bond between its Mo and the face's N and 4 hydrogen bonds between its F and the face's H", "shortest_distances_Å": {"its Mo to the face's N": 2.32, "its F to the face's H": 2.12}, "bader_charge_of_the_bound_molecule_e": -0.38, "binding_energy_eV": {"r²SCAN+rVV10": -1.23, "rev-vdW-DF2": -0.95, "optB88-vdW": -1.14, "HSE06-D3(BJ)": -1.15, "spread": "0.28 eV (23%)"}, "vibrations": "calculated", "desorption": {"log10_prefactor_per_second_at_400_C": 17.3, "log10_rate_constant_per_second": {"r²SCAN+rVV10": [7.0, 9.3, 10.8], "rev-vdW-DF2": [9.7, 11.4, 12.5], "optB88-vdW": [7.9, 10.0, 11.3], "HSE06-D3(BJ)": [7.8, 9.9, 11.3], "spread": [2.7, 2.1, 1.7]}}}, "fastest_reaction_by_r²SCAN+rVV10_at_400_C": {"equation": "N–H* + MoF₆ → N–MoF₅* + HF", "doubts": ["Some of these results are doubtful; see the notes after them."], "sort": "exchange of its F with the face's N–H", "lengths_at_its_top_Å": {"N–H, parting": 1.43, "Mo–F, parting": 1.9, "Mo–N, forming": 2.2}, "barrier_eV": {"r²SCAN+rVV10": 0.59, "rev-vdW-DF2": 0.58, "optB88-vdW": 0.62, "HSE06-D3(BJ)": 0.6, "spread": "0.04 eV (7%)"}, "reaction_energy_with_the_by_product_in_the_gas_eV": {"r²SCAN+rVV10": -0.37, "rev-vdW-DF2": -0.33, "optB88-vdW": -0.47, "HSE06-D3(BJ)": -0.64, "spread": "0.31 eV (84%)"}, "desorption_barrier_of_the_by_product_eV": {"r²SCAN+rVV10": 0.44, "rev-vdW-DF2": 0.39, "optB88-vdW": 0.44, "HSE06-D3(BJ)": 0.35, "spread": "0.09 eV (20%)"}, "vibrations": "calculated", "log10_prefactor_per_second_at_400_C": 12.1, "notes_on_the_results": {"doubts": ["Another proposed path, which might be lower, came to nothing in DFT."]}}, "other_reactions": [{"equation": "MoF₆ → MoF₅* + F*, opening one of the face's Si–N bonds", "r²SCAN+rVV10": {"reaction_energy_eV": -1.85}, "notes_on_the_results": {"doubts": ["At 400 °C its product mostly falls back."]}}]}}, "co_reactant_on_the_clean_surface": {"TaN(100)": {"cell": "1.54 nm², 96 atoms before the gas, 3×3 k-points and 510 eV", "doubts": ["Some of these results are doubtful; see the notes after them."], "whole_molecule": {"held_by": "no bond or hydrogen bond, going by distances", "shortest_distances_Å": {"its H to the face's Ta": 2.24}, "bader_charge_of_the_bound_molecule_e": 0.0, "binding_energy_eV": {"r²SCAN+rVV10": -0.19, "rev-vdW-DF2": -0.08, "optB88-vdW": -0.08, "spread": "0.11 eV (58%)"}, "vibrations": "calculated", "desorption": {"log10_rate_constant_per_second": {"r²SCAN+rVV10": ["at once", "at once", "at once"], "rev-vdW-DF2": ["at once", "at once", "at once"], "optB88-vdW": ["at once", "at once", "at once"]}}}, "fastest_reaction_by_r²SCAN+rVV10_at_400_C": {"equation": "H₂ → H* + H*, on the face's metal atoms", "doubts": ["Some of these results are doubtful; see the notes after them."], "sort": "scission of its H–H bond on the face's metal atoms", "lengths_at_its_top_Å": {"H–H, parting": 1.07}, "bader_charge_of_the_gas's_atoms_at_its_end_e": -0.92, "barrier_eV": {"r²SCAN+rVV10": 0.33, "rev-vdW-DF2": 0.38, "optB88-vdW": 0.4, "spread": "0.07 eV (21%)"}, "top_eV": {"r²SCAN+rVV10": 0.13, "rev-vdW-DF2": 0.3, "optB88-vdW": 0.32, "spread": "0.19 eV (146%)"}, "reaction_energy_eV": {"r²SCAN+rVV10": -1.17, "rev-vdW-DF2": -0.83, "optB88-vdW": -0.94, "spread": "0.34 eV (29%)"}, "vibrations": "calculated", "log10_prefactor_per_second_at_400_C": 12.2, "notes_on_the_results": {"doubts": ["By r²SCAN+rVV10 at 400 °C its H could return within a second, so its rate holds only if that H is carried off."]}}, "log10_rate_of_the_fastest_reaction_per_site_per_second": {"r²SCAN+rVV10": [2.7, 2.9, 3.1], "rev-vdW-DF2": [1.1, 1.7, 2.1], "optB88-vdW": [0.9, 1.6, 2.0], "spread": [1.8, 1.3, 1.1]}, "other_reactions": [{"equation": "H₂ → H* + H*, with one H going to the face's N", "r²SCAN+rVV10": {"top_eV": 0.4, "reaction_energy_eV": -0.54}, "notes_on_the_results": {"doubts": ["At 400 °C its product mostly falls back."]}}], "notes_on_the_results": {"doubts": ["The single point of the bound molecule has a force of 0.13 eV/Å, where the run that made its structure had 0.02. That run had no spin, and the single point has moments."]}}}, "co_reactant_on_what_the_precursor_leaves_at_250_C": {"Si₃N₄": {"the_fragment": "It's the product of N–H* + MoF₆ → N–MoF₅* + HF. The fragment is taken as given. By r²SCAN+rVV10 at 250 °C and 10 Pa it forms at 10^4.0 s⁻¹ for each site. That first reaction has doubts of its own. An atom that is called the face's may be the fragment's.", "cell": "1.16 nm², 110 atoms before the gas, 1×1 k-points and 570 eV", "whole_molecule": {"held_by": "no bond or hydrogen bond, going by distances", "shortest_distances_Å": {"its H to the face's Si": 3.14}, "bader_charge_of_the_bound_molecule_e": 0.0, "binding_energy_eV": {"r²SCAN+rVV10": -0.08, "rev-vdW-DF2": -0.09, "optB88-vdW": -0.11, "HSE06-D3(BJ)": -0.1, "spread": "0.03 eV"}, "vibrations": "calculated", "desorption": {"log10_prefactor_per_second_at_400_C": 12.4, "log10_rate_constant_per_second": {"r²SCAN+rVV10": [12.7, 12.6, 12.6], "rev-vdW-DF2": [12.6, 12.6, 12.5], "optB88-vdW": [12.4, 12.4, 12.4], "HSE06-D3(BJ)": [12.5, 12.5, 12.4], "spread": [0.3, 0.2, 0.2]}}}, "fastest_reaction_by_r²SCAN+rVV10_at_400_C": {"equation": "MoF₅* + H₂ → MoHF₄* + HF", "doubts": ["Some of these results are doubtful; see the notes after them."], "sort": "transfer of its hydrogen to the fragment's F", "lengths_at_its_top_Å": {"H–H, parting": 2.05, "Mo–F, parting": 3.18, "Mo–H, forming": 1.65}, "barrier_eV": {"r²SCAN+rVV10": 0.89, "rev-vdW-DF2": 0.95, "optB88-vdW": 1.01, "HSE06-D3(BJ)": 0.98, "spread": "0.12 eV (13%)"}, "top_eV": {"r²SCAN+rVV10": 0.81, "rev-vdW-DF2": 0.86, "optB88-vdW": 0.9, "HSE06-D3(BJ)": 0.88, "spread": "0.09 eV (11%)"}, "reaction_energy_with_the_by_product_in_the_gas_eV": {"r²SCAN+rVV10": 1.25, "rev-vdW-DF2": 1.23, "optB88-vdW": 1.31, "HSE06-D3(BJ)": 0.86, "spread": "0.45 eV (36%)"}, "the_same_with_the_product_settled_to_a_lower_form_which_the_rates_do_not_use_eV": {"r²SCAN+rVV10": 1.02, "rev-vdW-DF2": 0.99, "optB88-vdW": 1.09, "HSE06-D3(BJ)": 0.54, "spread": "0.55 eV (54%)"}, "desorption_barrier_of_the_by_product_eV": {"r²SCAN+rVV10": 0.64, "rev-vdW-DF2": 0.59, "optB88-vdW": 0.63, "HSE06-D3(BJ)": 0.6, "spread": "0.05 eV (8%)"}, "vibrations": "calculated", "log10_prefactor_per_second_at_400_C": 9.0, "notes_on_the_results": {"doubts": ["Its saddle is very loose, or another motion's."]}}, "log10_rate_of_the_fastest_reaction_per_site_per_second": {"r²SCAN+rVV10": [-6.8, -4.6, -3.3], "rev-vdW-DF2": [-7.2, -5.0, -3.6], "optB88-vdW": [-7.6, -5.2, -3.8], "HSE06-D3(BJ)": [-7.3, -5.1, -3.7], "spread": [0.8, 0.6, 0.5]}}}, "comparison": {"about": "These are calculated steps on ideal slabs, and no forecast of whether or where a film grows, even where the methods agree. A rule that we built on such steps called 22 of 50 published cases of selective deposition rightly (44%), where always saying “no selectivity” gets 25. What follows comes from the same states as the rates above. The precursor's uptake is how often an empty site gains it for at least a second. Where the bound molecule stays that long, every collision is assumed to count, less any that a calculated saddle before that state turns back. Otherwise it's the collisions times the chance of its likeliest reaction that leaves its central atom there. It has a range where a product can fall back or carry that atom off, or where the whole molecule, if it ignored its neighbours, would fill most sites but leaves within a second, as the further step that uses that state up takes a second or no time. Where r²SCAN+rVV10 has a by-product leave within that second, its calculated exit is the further step, and gives no range.", "log10_of_the_precursor's_uptake_on_TaN(100)_over_that_on_Si₃N₄": {"r²SCAN+rVV10": [0.2, 1.0, 1.7], "rev-vdW-DF2": [2.2, 2.9, 3.3], "optB88-vdW": [0.5, 1.8, "1.4 to 2.4"], "spread": [2.0, 1.9, 1.9]}, "at_400_C": "By r²SCAN+rVV10, on TaN(100) the precursor binds by 6.6 eV and stays, and is assumed to be taken up at every collision, which is an upper limit, as any barrier on its way in is left out. On Si₃N₄ the precursor is taken up by reacting (N–H* + MoF₆ → N–MoF₅* + HF), at about 10^3 s⁻¹. Its calculated uptake is at least tenfold faster on TaN(100) by all 3 methods. It's over 1 s⁻¹ on both by all 3 methods."}, "run_times": {"about": "Measured hours of all the calculations that this pair draws on, most of which other records share. A card is a GPU.", "programs": ["dft", "dft", "PET-MAD-S 1.6.0", "simple-dftd3 1.7"], "r²SCAN+rVV10": {"core_hours": 1800.3}, "rev-vdW-DF2": {"core_hours": 120.98}, "optB88-vdW": {"core_hours": 86.91}, "HSE06-D3(BJ)": {"core_hours": 2.89, "card_hours": 0.09}, "searches, and other runs": {"core_hours": 277.75, "card_hours": 0.1}}}